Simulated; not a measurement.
{"formula": "HfTi3Ru4", "space_group": "Pmmm", "property": "plasma frequency and Fermi velocity", "method": {"name": "r²SCAN", "program": "The DFT code and BoltzTraP2 26.3.1", "known_error": "In our tests on 28 metals, its plasma frequencies missed the measured ones by 13% in the median and were mostly too high, most of all in the magnets Fe and FeSn, at 1.7 and 2.6 times the measured."}, "notes": ["BoltzTraP2 interpolated the bands from 288 irreducible k-points. The sums over the Fermi surface are at 300 K, without spin–orbit coupling. The plasma frequency is Drude's, unscreened. All electrons are taken to have one mean free path λ, which isn't calculated. Correlations that make electrons heavier are left out."], "values": {"plasma_frequency_eV": 4.57, "rms_fermi_velocity_1e5_m_per_s": 7.31, "resistivity_times_mean_free_path_1e-16_ohm_m2": 17.5, "lowest_plasma_frequency_eV": 4.51, "highest_plasma_frequency_eV": 4.63, "resistivity_times_mean_free_path_along_best_axis_1e-16_ohm_m2": 17.0, "resistivity_times_mean_free_path_along_worst_axis_1e-16_ohm_m2": 18.1}, "structure": {"cell": {"a": 3.113, "b": 4.405, "c": 8.784}, "sites": [["Hf", "1a", 0, 0, 0], ["Ti", "1c", 0, 0, 0.5], ["Ti", "2r", 0, 0.5, 0.2556], ["Ru", "1f", 0.5, 0.5, 0], ["Ru", "1h", 0.5, 0.5, 0.5], ["Ru", "2s", 0.5, 0, 0.2581]], "relaxed_in": "r²SCAN", "starting_structure": "a calculated one from the Alexandria database"}, "ground_state": {"method": "r²SCAN", "program": "dft", "energy_above_hull_meV_per_atom": 26, "magnetic_order": "none"}, "notes_on_the_results": {"notes": ["The plasma frequency is 4.63 eV along a, 4.57 along b and 4.51 along c, with a root mean square of 4.57. On their own k-mesh, these sums have 0.23 states per eV and atom at the Fermi level.", "The resistivity times λ is 17.0 × 10⁻¹⁶ Ω m² along a, 17.5 along b and 18.1 along c, with a harmonic mean of 17.5."]}, "run_times": {"this_property": ["r²SCAN single point with band energies (8 atoms, 378 k-points, bands at 120 k-points): 19 s on 4 vCPUs (AMD EPYC).", "r²SCAN single point with band energies, 2 runs (8 atoms, 378 k-points): 8 s (bands at 288 k-points) and 13 s (bands at 320 k-points) on 16 vCPUs (AMD EPYC).", "BoltzTraP2, band interpolation and Boltzmann transport, 2 runs (8 atoms, 8 bands): 9 s (288 irreducible k-points) and 11 s (120 irreducible k-points) on 4 vCPUs (AMD EPYC).", "Together these used 8.2 vCPU-minutes."]}}